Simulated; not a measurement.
{"formula": "Pt2MnGa", "space_group": "I4/mmm", "property": "magnetic moments under pressure", "method": {"name": "r²SCAN, from cells of slightly less and more volume with the shape and atoms relaxed, at 0 K", "program": "dft", "known_error": "In our tests of r²SCAN on three strongly magnetic metals, the net moment's fall with pressure was within 12% of the measured one in two of them, but three times too small in YFe₂, and in 29 crystals whose d ln m/d ln V was 1 or more, another meta-GGA found no magnetic order in half, and typically differed by a factor of two in the rest."}, "notes": ["The values leave out spin–orbit coupling.", "The remaining notes are on the crystal's structure and ground state.", "r²SCAN can give a metal moments that are too large, or that the real one lacks, and can choose the wrong order."], "caution": "The crystal's structure or ground state is in some doubt; see the notes after the results.", "structure": {"cell": {"a": 4.01, "c": 7.286}, "sites": [["Pt", "4d", 0, 0.5, 0.25], ["Mn", "2a", 0, 0, 0], ["Ga", "2b", 0, 0, 0.5]], "relaxed_in": "r²SCAN", "starting_structure": "a calculated one from the Open Quantum Materials Database"}, "values": {"log_moment_slope_with_log_volume": 0.36, "hydrostatic_bulk_modulus_GPa": 190}, "ground_state": {"method": "r²SCAN", "program": "dft", "energy_above_hull_meV_per_atom": 31, "magnetic_order": "ferromagnetic"}, "notes_on_the_results": {"notes": ["With 2% less and more volume (steps of 0.02 in ln V), and the shape and atoms relaxed, in the same magnetic order, the pressure changes by +3.99 and −3.61 GPa, which is a bulk modulus of 190 GPa. Each 1% of volume changes a by 0.34% and c by 0.31%.", "The integral of the spin density's size, which is 1.18 μB per atom, changes by −0.74% when squeezed and by +0.70% when stretched, so d ln m/d ln V is 0.36. The net moment changes by −0.036 and +0.034 μB per formula unit.", "The remaining notes are on the crystal's structure and ground state.", "Learned potentials relaxed some other structures of this formula and put them higher, and DFT didn't calculate them, so one may still be lower."]}, "run_times": {"this_property": ["r²SCAN relaxation in a fixed cell, 5 runs (4 atoms, 3,456 k-points, spin-polarised, 1 step): 11 to 12 s each on 16 vCPUs (AMD EPYC), summing to 59 s."]}}